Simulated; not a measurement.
{"formula": "Ce6ZnSi2S14", "space_group": "P3", "property": "orbital make-up of the electronic states", "method": {"name": "r²SCAN, with Löwdin's projections of the states", "program": "our DFT code", "known_error": "In our tests on 61 crystals, our DFT code and VASP agreed within 0.05 eV on a centre and 1 point on a share nine times in ten, but another choice of orbitals often changes a share by 10 to 60% of itself, and typically moves a centre by 0.1 eV, or by 0.3 for an early metal's d and 0.7 for a metal's p."}, "notes": ["Our DFT code projects the states on free atoms' orbitals, made orthogonal by Löwdin's method, and our own script averages over energy, so counts and shares are approximate.", "A shell's centre is the mean energy of the middle 80% of its filled states, over all its element's atoms, and its marks are the means around their 10% and 90% points. Its count includes its share of the bonds, so a formally empty shell has one too.", "In our tests against measurement (in arXiv:1505.05245 and arXiv:2007.11150), r²SCAN put the d states of Zn and Cd 1.6 to 3.2 eV too high.", "Energies are from the valence-band top, and states are counted down to −12 eV, or −17 for Ce 5d, Zn 3d, Si 3p and S 3p. A shell may have gaps between its marks, so its centre is a mean and needn't be a level. Weight in a distant band can pull a mark far out, and the centre too.", "The shares of the highest filled and the lowest empty state are means over any states that are degenerate with them. Those within 0.3 eV can differ, since a flatter band nearby can outweigh that state.", "The rest of the states lies in shells that aren't named, such as most elements' outer s, or in no orbital, as between the atoms. Most metals' empty p shells aren't projected on, so their neighbours' counts and shares take in part of that weight.", "The d shell of Ce is wide enough to take in part of the neighbours' states, so its weight in the filled states can be too high.", "These states are calculated without spin–orbit coupling, which would split Ce 4f.", "The remaining notes are on the crystal's structure and ground state.", "r²SCAN leaves the 4f electron of trivalent Ce at the Fermi level, which can make an insulator a metal. A partly filled 4f shell has several states in r²SCAN, and a calculation can end in one that is up to 0.1 eV per atom above the lowest.", "r²SCAN can choose the wrong magnetic order, or give one to a crystal that really has none."], "caution": "The crystal's structure or ground state is in some doubt; see the notes after the results.", "values": {"filled_shells": {"Ce 5d": {"electrons_per_atom": 1.7, "centre_eV": null, "lower_mark_eV": null, "upper_mark_eV": -2.3}, "Ce 4f": {"electrons_per_atom": 1.2, "centre_eV": -0.29, "lower_mark_eV": -2.5, "upper_mark_eV": 0.0}, "Zn 3d": {"electrons_per_atom": 10.0, "centre_eV": -7.31, "lower_mark_eV": -7.4, "upper_mark_eV": -7.1}, "Si 3p": {"electrons_per_atom": 2.1, "centre_eV": null, "lower_mark_eV": null, "upper_mark_eV": -4.2}, "S 3p": {"electrons_per_atom": 4.7, "centre_eV": -3.29, "lower_mark_eV": -5.6, "upper_mark_eV": -1.8}}, "shares_within_0.3_eV_of_the_valence_band_top_percent": {"Ce 4f": 97, "S 3p": 1, "Ce 5d": 1}, "shares_within_0.3_eV_of_the_conduction_band_bottom_percent": {"Ce 4f": 94, "Ce 5d": 4, "S 3p": 1, "the rest": 1}, "shares_of_the_highest_filled_state_percent": {"Ce 4f": 97, "S 3p": 2, "Ce 5d": 1}, "shares_of_the_lowest_empty_state_percent": {"Ce 4f": 54, "Ce 5d": 39, "S 3p": 1, "Si 3p": 1, "the rest": 6}, "other_spins_edge_below_the_valence_band_top_eV": 1.31, "other_spins_edge_above_the_conduction_band_bottom_eV": 0.24, "top_and_bottom_have_opposite_spins": false}, "structure": {"cell": {"a": 10.241, "c": 5.763}, "sites": [["Ce", "3d", 0.1248, 0.3558, 0], ["Ce", "3d", 0.357, 0.2309, 0.4963], ["Zn", "1a", 0, 0, 0.7531], ["Si", "1b", "1/3", "2/3", 0.4163], ["Si", "1c", "2/3", "1/3", 0.909], ["S", "1b", "1/3", "2/3", 0.7801], ["S", "1c", "2/3", "1/3", 0.2734], ["S", "3d", 0.0857, 0.2426, 0.5271], ["S", "3d", 0.1135, 0.5889, 0.276], ["S", "3d", 0.2438, 0.16, 1.0039], ["S", "3d", 0.5251, 0.1132, 0.7702]], "relaxed_in": "r²SCAN", "starting_structure": "a guess, made by putting other elements into another crystal's structure, and relaxing or resizing it with learned potentials"}, "ground_state": {"method": "r²SCAN", "program": "our DFT code", "energy_above_hull_meV_per_atom": 0, "magnetic_order": "ferromagnetic", "kind_of_order_is_decided_in_this_method": false}, "notes_on_the_results": {"notes": ["Part of Ce 5d lies far down, among the s bands, which pull its lower mark down to −12.7 eV, and can pull its centre too, which comes out at −4.56 eV, so neither is given as a value.", "Part of Si 3p lies far down, among the s bands, which pull its lower mark down to −13.6 eV, and can pull its centre too, which comes out at −7.96 eV, so neither is given as a value.", "The remaining notes are on the crystal's structure and ground state.", "The magnetic order is undecided, since the lowest states are too close to rank with confidence.", "The gap depends on the order: in r²SCAN and on the same k-points, another state, with opposed spins and no net moment, has a gap that is 0.05 eV wider.", "Beside the open 4f shell of trivalent Ce, the gap in r²SCAN usually opens at the 4f levels, and one of this size was typically a third of HSE06's in our tests."]}, "run_times": {"this_property": ["Our DFT code, r²SCAN single point with density of states (23 atoms, 80 k-points, 490-point k-mesh for the density of states, spin-polarised): 11 min on 16 vCPUs (Intel Xeon)."]}}